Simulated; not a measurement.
{"formula": "BaSnOTe", "space_group": "Pnma", "property": "infrared spectrum", "method": {"name": "r²SCAN+rVV10, from the harmonic vibrations at Γ and the Born charges, with the response to a field in r²SCAN", "program": "dft", "known_error": "In our tests of r²SCAN on 200 measured infrared and Raman lines of 41 crystals, half of the frequencies were within 1.6% and nine in ten within 7%, soft ones worst, but no intensity was compared with a measurement."}, "notes": ["By symmetry, the optical modes are 8Ag + 4B1g + 8B2g + 4B3g, seen in Raman spectra alone; 7B1u + 3B2u + 7B3u, seen in infrared spectra alone; and 4Au, seen in neither.", "Only a few kinds of bond are examined in naming a mode's motion, so it may also stretch others.", "The lines are at their harmonic, transverse frequencies. Stability away from Γ wasn't calculated. Intensities are areas, averaged over directions and for a mole of the formula as it's written. A relative one has the largest as 100, and is null where symmetry forbids the line. Brackets give the direction of the field that is absorbed. Only the main shares of the kinetic energy are given.", "The values leave out spin–orbit coupling.", "The remaining notes are on the crystal's structure and ground state.", "The gap in r²SCAN+rVV10 is typically 20 to 30% too narrow, by our tests."], "caution": "Some of these results are doubtful; see the notes after them.", "values": {"infrared_active_lines": 17, "strongest_line_cm-1": 535, "its_intensity_km_per_mol": 541, "total_intensity_km_per_mol": 2273, "highest_polar_longitudinal_frequency_cm-1": 576, "lines": [{"frequency_cm-1": 40, "symmetry": "Ag", "relative_intensity": null, "raman_active": true, "kinetic_energy": "Te 56%, Sn 39%"}, {"frequency_cm-1": 50, "symmetry": "B1g", "relative_intensity": null, "raman_active": true, "kinetic_energy": "Sn 49%, Te 45%"}, {"frequency_cm-1": 55, "symmetry": "B3u (∥ a)", "relative_intensity": 32, "raman_active": false, "kinetic_energy": "Te 61%, Sn 23%"}, {"frequency_cm-1": 58, "symmetry": "B3u (∥ a)", "relative_intensity": 2, "raman_active": false, "kinetic_energy": "Sn 54%, Ba 33%"}, {"frequency_cm-1": 59, "symmetry": "B1u (∥ c)", "relative_intensity": 0, "raman_active": false, "kinetic_energy": "Ba 93%"}, {"frequency_cm-1": 60, "symmetry": "Ag", "relative_intensity": null, "raman_active": true, "kinetic_energy": "Sn 53%, Te 29%, Ba 17%"}, {"frequency_cm-1": 61, "symmetry": "Au", "relative_intensity": null, "raman_active": false, "kinetic_energy": "Ba 71%, Sn 25%"}, {"frequency_cm-1": 64, "symmetry": "B2g", "relative_intensity": null, "raman_active": true, "kinetic_energy": "Ba 48%, Sn 26%, Te 25%"}, {"frequency_cm-1": 65, "symmetry": "B3g", "relative_intensity": null, "raman_active": true, "kinetic_energy": "Sn 67%, Te 19%", "motion": "shifts SnO groups"}, {"frequency_cm-1": 68, "symmetry": "B1g", "relative_intensity": null, "raman_active": true, "kinetic_energy": "Te 45%, Ba 34%, Sn 20%"}, {"frequency_cm-1": 69, "symmetry": "Au", "relative_intensity": null, "raman_active": false, "kinetic_energy": "Sn 57%, Te 22%, Ba 21%"}, {"frequency_cm-1": 72, "symmetry": "Ag", "relative_intensity": null, "raman_active": true, "kinetic_energy": "Te 43%, Ba 33%, Sn 23%"}, {"frequency_cm-1": 73, "symmetry": "B2u (∥ b)", "relative_intensity": 51, "raman_active": false, "kinetic_energy": "Te 66%, Ba 28%"}, {"frequency_cm-1": 79, "symmetry": "B2g", "relative_intensity": null, "raman_active": true, "kinetic_energy": "Te 70%, Sn 29%"}, {"frequency_cm-1": 80, "symmetry": "B1u (∥ c)", "relative_intensity": 0, "raman_active": false, "kinetic_energy": "Te 86%"}, {"frequency_cm-1": 85, "symmetry": "Ag", "relative_intensity": null, "raman_active": true, "kinetic_energy": "Sn 36%, Ba 31%, Te 30%"}, {"frequency_cm-1": 86, "symmetry": "B2u (∥ b)", "relative_intensity": 14, "raman_active": false, "kinetic_energy": "Sn 63%, Ba 34%"}, {"frequency_cm-1": 88, "symmetry": "B3g", "relative_intensity": null, "raman_active": true, "kinetic_energy": "Ba 75%, Sn 22%"}, {"frequency_cm-1": 92, "symmetry": "B3u (∥ a)", "relative_intensity": 0, "raman_active": false, "kinetic_energy": "Ba 44%, Te 32%, Sn 22%"}, {"frequency_cm-1": 93, "symmetry": "B2g", "relative_intensity": null, "raman_active": true, "kinetic_energy": "Te 52%, Sn 24%, Ba 21%"}, {"frequency_cm-1": 96, "symmetry": "B3u (∥ a)", "relative_intensity": 15, "raman_active": false, "kinetic_energy": "Te 64%, Sn 25%"}, {"frequency_cm-1": 97, "symmetry": "B1g", "relative_intensity": null, "raman_active": true, "kinetic_energy": "Ba 60%, Sn 30%"}, {"frequency_cm-1": 99, "symmetry": "B1u (∥ c)", "relative_intensity": 4, "raman_active": false, "kinetic_energy": "Te 45%, Sn 35%, Ba 19%"}, {"frequency_cm-1": 101, "symmetry": "Au", "relative_intensity": null, "raman_active": false, "kinetic_energy": "Te 78%, Sn 17%"}, {"frequency_cm-1": 102, "symmetry": "B3g", "relative_intensity": null, "raman_active": true, "kinetic_energy": "Te 78%"}, {"frequency_cm-1": 105, "symmetry": "B2g", "relative_intensity": null, "raman_active": true, "kinetic_energy": "Ba 55%, Te 27%, Sn 17%"}, {"frequency_cm-1": 112, "symmetry": "Ag", "relative_intensity": null, "raman_active": true, "kinetic_energy": "Ba 51%, Te 42%"}, {"frequency_cm-1": 123, "symmetry": "B1u (∥ c)", "relative_intensity": 3, "raman_active": false, "kinetic_energy": "Sn 60%, Te 36%", "motion": "shifts SnO groups"}, {"frequency_cm-1": 131, "symmetry": "B2g", "relative_intensity": null, "raman_active": true, "kinetic_energy": "Ba 50%, Sn 39%"}, {"frequency_cm-1": 131, "symmetry": "Ag", "relative_intensity": null, "raman_active": true, "kinetic_energy": "Ba 63%, Sn 31%"}, {"frequency_cm-1": 138, "symmetry": "B2g", "relative_intensity": null, "raman_active": true, "kinetic_energy": "Sn 54%, Ba 25%, Te 19%"}, {"frequency_cm-1": 139, "symmetry": "B1u (∥ c)", "relative_intensity": 12, "raman_active": false, "kinetic_energy": "Sn 48%, Ba 46%"}, {"frequency_cm-1": 142, "symmetry": "B3u (∥ a)", "relative_intensity": 5, "raman_active": false, "kinetic_energy": "Ba 61%, Sn 36%"}, {"frequency_cm-1": 254, "symmetry": "Au", "relative_intensity": null, "raman_active": false, "kinetic_energy": "O 95%", "motion": "turns SnO groups"}, {"frequency_cm-1": 254, "symmetry": "B2u (∥ b)", "relative_intensity": 83, "raman_active": false, "kinetic_energy": "O 95%", "motion": "turns SnO groups"}, {"frequency_cm-1": 263, "symmetry": "Ag", "relative_intensity": null, "raman_active": true, "kinetic_energy": "O 97%", "motion": "turns SnO groups"}, {"frequency_cm-1": 265, "symmetry": "B3g", "relative_intensity": null, "raman_active": true, "kinetic_energy": "O 98%", "motion": "turns SnO groups"}, {"frequency_cm-1": 268, "symmetry": "B1g", "relative_intensity": null, "raman_active": true, "kinetic_energy": "O 98%", "motion": "turns SnO groups"}, {"frequency_cm-1": 270, "symmetry": "B2g", "relative_intensity": null, "raman_active": true, "kinetic_energy": "O 97%", "motion": "turns SnO groups"}, {"frequency_cm-1": 289, "symmetry": "B3u (∥ a)", "relative_intensity": 66, "raman_active": false, "kinetic_energy": "O 93%", "motion": "turns SnO groups"}, {"frequency_cm-1": 299, "symmetry": "B1u (∥ c)", "relative_intensity": 18, "raman_active": false, "kinetic_energy": "O 94%", "motion": "turns SnO groups"}, {"frequency_cm-1": 535, "symmetry": "B1u (∥ c)", "relative_intensity": 100, "raman_active": false, "kinetic_energy": "O 89%", "motion": "stretches Sn–O"}, {"frequency_cm-1": 552, "symmetry": "B3u (∥ a)", "relative_intensity": 15, "raman_active": false, "kinetic_energy": "O 90%", "motion": "stretches Sn–O"}, {"frequency_cm-1": 557, "symmetry": "Ag", "relative_intensity": null, "raman_active": true, "kinetic_energy": "O 90%", "motion": "stretches Sn–O"}, {"frequency_cm-1": 578, "symmetry": "B2g", "relative_intensity": null, "raman_active": true, "kinetic_energy": "O 91%", "motion": "stretches Sn–O"}]}, "structure": {"cell": {"a": 8.178, "b": 4.512, "c": 12.079}, "sites": [["Ba", "4c", 0.1869, 0.25, 0.0576], ["Sn", "4c", 0.0744, 0.25, 0.7468], ["O", "4c", 0.4713, 0.25, 0.6027], ["Te", "4c", 0.1472, 0.25, 0.3503]], "relaxed_in": "r²SCAN+rVV10", "starting_structure": "a calculated one from the Open Quantum Materials Database"}, "ground_state": {"method": "r²SCAN+rVV10", "program": "dft", "energy_above_hull_meV_per_atom": 44, "magnetic_order": "none"}, "notes_on_the_results": {"notes": ["The second strongest line, at 254 cm⁻¹, is 83% as strong as the strongest, so a small error could make them change places.", "The Born charges, as means over directions and each element's atoms, are 2.96 for Ba, 3.32 for Sn, −2.78 for O and −3.49 for Te. A line's dipole needn't follow from the mean Born charges, since their principal values run from 1.36 to 4.44 for Sn and from −4.84 to −1.87 for Te."]}, "run_times": {"this_property": ["r²SCAN+rVV10 finite-difference Γ-point phonons with their ground state (16 atoms, 48 k-points): 97 s on 16 vCPUs (AMD EPYC).", "r²SCAN DFPT permittivity and Born charges with their ground state (16 atoms, 48 k-points, 240-point k-mesh for the density and further k-points of its own for the field's response): 2.5 min on 16 vCPUs (AMD EPYC).", "Together these used 66 vCPU-minutes."]}}